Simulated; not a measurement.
{"formula": "ZrCoP", "space_group": "Pnma", "property": "barrier to an atom's migration", "of": {"atom": "Co", "mechanism": "interstitial", "path": "the easiest that leads in all three directions"}, "method": {"name": "r²SCAN in a supercell, on paths from nudged elastic bands in the learned potential PET-MAD", "program": "The DFT code, with UPET 0.3.1 and ASE 3.30 for the paths", "known_error": ""}, "notes": ["The barrier is the least energy, above the lowest form of one isolated interstitial, at which the hops that were found join into one network in three directions. The energy to make the interstitial, its binding to other defects, and zero-point motion are left out.", "The supercell has 48 atoms and repeats every 9.5 Å, with the crystal's lattice held. The interstitial is neutral, since the crystal is a metal.", "The potential's own figures and the hops' lengths come from structures that the learned potential PET-MAD relaxed and DFT didn't. The potential was trained on r²SCAN.", "The limiting hop is that of DFT's path, and needn't be the one that sets the potential's own barrier.", "The search follows a limited number of forms and hops, and can miss a lower path.", "Fixed settings of the search for hops, unless a run says otherwise: BFGS relaxes the defect's forms to 0.015 eV/Å or for 150 steps, whichever comes first. Each hop is first relaxed halfway along, in up to 5 of the roomiest ways past the atoms in between. Only hops that may bear on a barrier, and a few more, get a band, by one of those ways. Another way gets one only if its middle lies below that band's top, so a lower way can be missed. A band starts with 5 to 9 images between its ends, and has springs of 1 eV/Å² and the improved tangent. FIRE moves it to 0.3 eV/Å or for 25 steps, and then, with its top image climbing and looser limits for the others, to 0.04 eV/Å or for 80 steps. A band that passes a resting place is split there. A top image that hasn't settled is then moved on its own, by BFGS. A hop is given up if its ends relax to other places, if over 0.12 eV/Å is left on its top image, or if an atom jumps over 2.2 Å between images. In a larger cell BFGS relaxes each form and saddle to 0.01 eV/Å or for 110 steps, with a saddle kept from moving along its unstable mode, or along its band if none is found. It counts as lost there if its fastest atom's distance to one of its 4 nearest neighbours changes by over 0.3 Å. Any band still running 120 minutes into the search is stopped, and so is any relaxation at 180 minutes.", "Fixed settings of the denser bands in PET-MAD: up to 12 hops that still have no saddle, and may decide the easiest path or the barrier that was asked for, get such bands from two starts, and keep the lower. Those have 7 to 35 images between their ends, whatever number the run has set, and springs of 5 eV/Å². FIRE moves them whole for up to 250 steps, and only then do their top images climb, by BFGS. They are given up 220 minutes into the search, and in this potential the search's other two limits on time are 180 minutes longer than usual.", "Fixed settings of DFT's correction of a hop: it takes up to 10 quasi-Newton steps, which start from the potential's force constants and move no atom over 0.2 Å. They end once the next is predicted to change the energy by under 0.02 eV, or 0.06 after the last that is allowed, and that change is added. A saddle whose first forces reach 0.15 eV/Å (rms) is also tested by a step off it, if any step is left."], "caution": "Some of these results are doubtful; see the notes after them.", "structure": {"cell": {"a": 6.317, "b": 3.685, "c": 7.109}, "sites": [["Zr", "4c", 0.0174, 0.25, 0.1843], ["Co", "4c", 0.137, 0.25, 0.5605], ["P", "4c", 0.276, 0.25, 0.8889]], "relaxed_in": "r²SCAN", "starting_structure": "a calculated one from the Materials Project"}, "values": {"barrier_in_all_three_directions_eV": 1.7, "hops_calculated_in_DFT": [{"between": "form A and form B", "length_Å": 2.11, "saddle_above_the_lowest_form_eV": 1.68}, {"between": "form A and form B", "length_Å": 2.99, "saddle_above_the_lowest_form_eV": 1.7}, {"between": "form A and form A", "length_Å": 3.36, "saddle_above_the_lowest_form_eV": 1.7}, {"between": "form A and form B", "atoms_move_in_step": false, "atoms_move_by_Å": [3.7, 1.72], "saddle_above_the_lowest_form_eV": 1.73}, {"between": "form A and form B", "length_Å": 4.24, "saddle_above_the_lowest_form_eV": 1.78}, {"between": "form A and form B", "atoms_move_by_Å": [1.96, 1.72], "saddle_above_the_lowest_form_eV": 2.31}], "energy_above_the_lowest_form_eV": {"form A": 0.0, "form B": 0.69}, "neighbours_of_the_moving_atom": {"at_the_limiting_saddle": "2 Zr at 2.07 Å and 2 P at 2.17 Å", "nearest_other_atom_there": "Co at 2.48 Å", "nearest_Zr_there_had_they_not_moved": "1.61 Å"}, "by_the_learned_potential_alone": {"barrier_in_all_three_directions_without_size_correction_eV": 1.53, "energies_along_the_limiting_hop_without_size_correction_eV": [0.0, 0.48, 1.39, 1.78, 0.99, 0.68, 0.25], "limiting_hop_bows_by_Å": 1.0}}, "ground_state": {"method": "r²SCAN", "program": "dft", "energy_above_hull_meV_per_atom": 0, "magnetic_order": "none"}, "notes_on_the_results": {"notes": ["As the potential relaxes it in this supercell, without DFT, the interstitial can rest in several forms. Form A is at (0.12, 0.75, 0.17), with 1 P at 2.08 Å, 2 Zr at 2.25 Å and 2 Co at 2.18 to 2.52 Å. Form B, which is 0.25 eV higher, is at (0.11, 0.25, 0.83), with 1 P at 2.02 Å, 3 Zr at 2.30 to 2.54 Å and 1 Co at 2.27 Å.", "The path also needs 1 other kind of hop, with a lower saddle, which this calculation left to the potential.", "The barrier isn't corrected for the strain between the defect and its periodic copies, which is often worth 0.1 eV. The potential's correction, from a cell of 288 atoms (16.3 Å), wasn't applied, since the potential misses r²SCAN's energy for a form or saddle here by over 0.2 eV. With the larger cell's energies, the potential's own barrier would go from 1.53 to 1.41 eV. No elastic band was run there, and its forms and saddles were only relaxed again, so one of them may have turned into another.", "On the potential's interstitial and saddle, r²SCAN found forces of 0.19 eV/Å (rms). Relaxing them in r²SCAN moved atoms by up to 0.12 Å. That took 1 step for the interstitial and 1 step for the saddle.", "Of 22 candidate hops, the potential has a finished band for 20. The search dropped 2 of the 22 beforehand, for lying over about 5 eV halfway or for sliding to another resting place. With no correction for the cell's size, it has the limiting hop's top at 1.78 eV. The lowest hops that this calculation left to the potential are one from form A to form B, of 1.42 Å along a, with its top at 0.65 eV; one from form B to form B, of 3.68 Å along b, at 1.52 eV; one from form A to form A, of 3.68 Å along b, at 1.63 eV.", "The easiest path, which crosses the crystal along a, takes 1.68 eV, by a calculation that rests partly on structures which only the potential relaxed.", "In the supercell the potential has 1.28 eV for the saddle that limits its own easiest path, and on the same structures, with no atom moved, a second potential, PET-OMat, has 1.31 eV."]}, "run_times": {"this_property": ["The learned potential PET-MAD, relaxations and nudged elastic bands for an interstitial's hops, then single points of the smaller cell in PET-OMat (49 atoms, at least 20 paths, minima and saddles relaxed again with 289 atoms): 3.7 h on 16 vCPUs (AMD EPYC).", "The learned potential PET-MAD, finite-difference Hessian to precondition DFT's steps, 8 runs (49 atoms): 34 to 53 s each on 4 vCPUs (AMD EPYC), summing to 6.2 min.", "r²SCAN single point, 26 runs (49 atoms, 105 k-points): 45 s to 3.3 min each on 16 vCPUs, summing to 37 min.", "Together these used 70 vCPU-hours."]}}